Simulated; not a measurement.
{"material": "amorphous SiO₂/largely crystalline HfO₂ with an oxide layer of 75% Sn and 25% Ag", "family": "dipole layers between amorphous silica and largely crystalline hafnia", "design": {"dopant": "Sn", "codopant": "Ag", "share": 25}, "added_cations_1e14_per_cm2": {"Ag": 1.81, "Sn": 5.44}, "method": "Learned potentials made this structure. NEP89 quenched the two films, and PET-MAD relaxed them, and then, with every mass set to 25 u, melted the middle of the stack at 5000 K, held it at 3200 K for 4.5 ps, cooled it to 1400 K in 9 ps and then to 100 K, and relaxed it. r²SCAN at 500 eV (PAW, Γ point, dipole correction) then relaxed it for up to 12 steps, towards 0.12 eV/Å. Atoms tagged 0 stayed where the potentials put them, and those tagged 2 moved as one body. The undoped stacks' and crystalline oxides' values were calculated beforehand in the DFT code, with the same PAW files. A threshold shift is the vacuum step of a blank, which is the same stack with a layer of HfO₂, less this stack's.", "check_against_measurements": "This method missed its check: for six elements, differences between mean shifts were 0.32 V off, where 0.25 was allowed and predicting no change gives 0.44. That supports a large change's direction, and not its size. The other quantities are unchecked. No measured shift was compared for Ag. No measured shift was compared for Sn.", "limits": "There is no silicon channel, gate metal or fixed charge, and the layer was put at the interface by hand. The potentials have no explicit long-range electrostatics. PET-MAD's energies favour large dipoles more than r²SCAN's do, so it probably exaggerates differences between layers. The slab's free faces can set its gap. The melt's height is fixed by an assumed volume for each oxide, which the added thickness mostly repeats.", "note": "This is one small glass. Its step scatters from glass to glass by 0.6 to 1.2 V, depending on the layer, so only the mean of many is a prediction. A state's shares are as the DFT code divides it among the atoms, and another division would give other shares.", "zero_of_the_shifts": "The blank only adds HfO₂ to HfO₂, which should shift nothing, yet its vacuum step lies 0.26 ± 0.05 V from that of the stack with no layer, for an unknown cause. So the zero of these shifts is unsure by about that much, and those from the blank were mostly more negative than the measured ones. This layer's mean shift is negative from the blank and positive from the stack with no layer, so the calculation doesn't show which way it moves a threshold.", "threshold_shift_of_all_cells_V": {"mean": -0.268, "standard_error": 0.071, "cells": 116, "mean_from_the_stack_with_no_layer": 0.018}, "r2SCAN": {"vacuum_step_hafnia_less_silica_eV": -1.878, "slab_gap_eV": 2.632, "highest_filled_state_shares": {"O": 0.38, "Si": 0.01, "Hf": 0.01, "Sn": 0.01, "Ag": 0.59}, "lowest_empty_state_shares": {"O": 0.54, "Si": 0.03, "Hf": 0.04, "Sn": 0.35, "Ag": 0.04}, "threshold_shift_V": -0.05, "largest_force_left_eV_per_angstrom": 0.105, "dopants": {"Ag": {"effective_coordination_number": 3.79, "oxygen_bond_angstrom": 2.397, "share_of_its_oxygens_on_Si": 0.56, "share_of_its_oxygens_on_Hf": 0.22}, "Sn": {"effective_coordination_number": 4.6, "oxygen_bond_angstrom": 1.994, "share_of_its_oxygens_on_Si": 0.44, "share_of_its_oxygens_on_Hf": 0.48}}, "Si_O_Si_bridges": 42, "oxygens_on_one_Si": 13, "O_O_bonds": 0}, "structure_from_the_learned_potentials": {"cell_angstrom": [10.5, 10.5, 29.0], "elements": "O O O O Si O O Si Si Si O O Si O O O O Si Si O O O O O Si Si O Si O O O O O Si Si Si O Si Si Si Si O O O O O O Si O O O O O O O O O O Si Si Si O O Si O O Si O O O Si O O O O O Hf O O Hf O O O O Hf O O O O O O O Hf O Hf O Hf O O Hf O O Hf Hf Hf Hf O Hf Hf O O Hf O O Hf O O O O O O Hf Hf O Hf O O O O O Hf Hf Hf O O Hf O Hf O O Hf O O O O O Sn O Ag O O Sn Sn O O Ag Sn O Sn Sn O O O O O", "tags": "101101000001100010010001011001010111111110001101100101011110111010010001211112222122122111112211122211121112211212122121211121121212222212211222111111111111111111111", "positions_angstrom": [[2.31, 6.196, 10.774], [8.428, 9.501, 7.425], [1.308, 2.349, 9.553], [10.258, 5.293, 14.677], [6.46, 1.243, 5.948], [0.027, 5.338, 10.298], [7.334, 5.438, 5.666], [0.918, 10.482, 6.463], [5.293, 10.36, 8.193], [8.407, 6.592, 6.124], [3.147, 2.494, 6.032], [0.4, 2.676, 14.245], [7.393, 7.826, 11.198], [2.041, 4.934, 6.002], [6.105, 4.55, 7.915], [6.341, 0.931, 7.541], [5.212, 10.359, 9.805], [0.314, 2.493, 8.275], [7.405, 8.448, 8.12], [0.046, 0.006, 10.102], [0.814, 1.424, 7.185], [8.409, 8.034, 5.293], [5.873, 8.886, 7.732], [4.829, 5.325, 10.018], [0.693, 5.272, 6.869], [5.915, 2.504, 11.106], [5.036, 2.743, 9.758], [3.574, 0.929, 6.077], [9.287, 2.164, 8.668], [0.64, 7.939, 16.291], [3.861, 0.274, 7.552], [6.606, 9.314, 11.861], [2.281, 0.068, 5.565], [1.03, 9.45, 9.267], [5.339, 5.439, 11.551], [0.931, 4.279, 14.279], [7.941, 2.824, 14.163], [1.08, 6.387, 9.718], [8.667, 2.512, 10.127], [2.519, 5.863, 12.36], [5.327, 10.208, 11.417], [7.872, 6.982, 7.616], [10.147, 10.115, 5.514], [5.003, 0.852, 5.279], [2.341, 10.295, 9.787], [0.737, 7.985, 9.879], [0.218, 3.897, 7.534], [9.018, 5.236, 10.883], [1.835, 1.322, 11.958], [9.927, 5.966, 6.098], [1.153, 6.205, 8.097], [8.363, 6.621, 10.552], [7.592, 0.254, 5.288], [5.298, 1.29, 12.003], [3.555, 4.084, 8.042], [8.305, 4.075, 10.008], [6.156, 6.807, 11.655], [8.299, 8.056, 15.797], [1.391, 0.998, 10.461], [6.264, 4.364, 6.284], [5.073, 9.362, 15.655], [7.3, 1.809, 10.608], [4.08, 5.539, 12.558], [4.898, 4.13, 8.956], [9.007, 4.707, 12.399], [6.743, 2.852, 5.834], [3.355, 4.049, 6.417], [1.667, 4.575, 12.873], [0.94, 9.397, 7.667], [4.732, 4.597, 5.728], [8.635, 9.6, 5.816], [7.457, 8.606, 9.718], [4.482, 9.684, 21.906], [5.432, 7.944, 16.268], [6.819, 5.992, 14.42], [8.164, 2.539, 17.973], [9.19, 4.53, 18.056], [7.251, 0.938, 23.666], [1.953, 9.683, 21.7], [0.711, 2.685, 23.288], [7.251, 7.941, 23.677], [8.178, 6.584, 18.01], [7.251, 4.434, 23.672], [4.808, 4.439, 23.714], [4.372, 0.954, 18.226], [4.808, 7.933, 23.717], [4.486, 2.687, 21.901], [5.982, 8.12, 19.358], [0.202, 1.131, 16.686], [8.233, 4.471, 19.85], [2.801, 4.375, 19.982], [9.725, 2.155, 11.339], [5.956, 2.685, 23.295], [9.73, 9.684, 21.909], [6.882, 6.587, 16.304], [9.009, 0.057, 13.816], [6.867, 2.661, 19.567], [4.809, 0.937, 23.717], [7.202, 6.194, 21.717], [5.955, 9.684, 23.298], [0.685, 0.751, 19.555], [3.046, 7.933, 20.098], [9.76, 7.892, 17.689], [0.706, 6.185, 23.291], [1.76, 2.542, 19.619], [2.042, 9.649, 19.549], [0.697, 8.261, 19.073], [3.368, 7.935, 22.186], [5.95, 6.186, 23.298], [3.211, 1.022, 20.058], [2.971, 10.066, 17.894], [8.615, 7.937, 22.199], [2.851, 2.512, 17.833], [7.201, 9.686, 21.713], [6.842, 6.35, 19.612], [4.485, 6.187, 21.898], [10.063, 4.439, 23.719], [6.09, 9.795, 14.458], [2.004, 7.938, 23.664], [8.787, 9.721, 18.143], [9.731, 6.189, 21.905], [1.85, 6.396, 19.422], [7.29, 9.562, 19.633], [5.949, 0.711, 19.476], [3.371, 4.436, 22.183], [5.304, 0.142, 16.654], [0.113, 5.937, 18.378], [1.958, 2.688, 21.7], [3.045, 1.443, 14.811], [2.004, 4.432, 23.657], [4.349, 4.506, 18.461], [3.373, 0.935, 22.183], [8.619, 4.437, 22.198], [10.064, 0.937, 23.717], [9.734, 2.689, 21.905], [0.71, 9.683, 23.29], [3.046, 5.967, 17.996], [8.621, 0.936, 22.195], [2.004, 0.933, 23.654], [5.65, 4.495, 20.006], [1.742, 2.176, 16.047], [1.955, 6.192, 21.704], [10.062, 7.933, 23.721], [7.206, 2.691, 21.711], [6.035, 3.951, 11.866], [5.828, 5.686, 17.825], [9.606, 1.136, 18.343], [8.199, 4.761, 16.32], [10.458, 8.905, 12.082], [8.46, 7.912, 12.557], [8.392, 1.036, 20.076], [7.825, 9.01, 14.045], [1.84, 8.248, 14.858], [1.238, 9.753, 13.76], [5.394, 2.779, 18.069], [6.764, 1.66, 15.656], [8.361, 4.799, 14.261], [8.402, 7.89, 20.149], [9.38, 1.85, 13.238], [2.888, 0.258, 13.276], [3.986, 9.629, 12.132], [2.058, 7.075, 13.332], [1.894, 4.099, 15.578], [3.562, 9.266, 14.993], [0.153, 3.17, 18.62]]}, "structure_after_r2SCAN": {"cell_angstrom": [10.5, 10.5, 29.0], "elements": "O O O O Si O O Si Si Si O O Si O O O O Si Si O O O O O Si Si O Si O O O O O Si Si Si O Si Si Si Si O O O O O O Si O O O O O O O O O O Si Si Si O O Si O O Si O O O Si O O O O O Hf O O Hf O O O O Hf O O O O O O O Hf O Hf O Hf O O Hf O O Hf Hf Hf Hf O Hf Hf O O Hf O O Hf O O O O O O Hf Hf O Hf O O O O O Hf Hf Hf O O Hf O Hf O O Hf O O O O O Sn O Ag O O Sn Sn O O Ag Sn O Sn Sn O O O O O", "tags": "101101000001100010010001011001010111111110001101100101011110111010010001211112222122122111112211122211121112211212122121211121121212222212211222111111111111111111111", "positions_angstrom": [[2.332, 6.382, 10.75], [8.428, 9.501, 7.425], [1.343, 2.383, 9.513], [10.148, 5.636, 14.456], [6.46, 1.243, 5.948], [0.086, 5.351, 10.322], [7.334, 5.438, 5.666], [0.918, 10.482, 6.463], [5.293, 10.36, 8.193], [8.407, 6.592, 6.124], [3.147, 2.494, 6.032], [0.258, 2.977, 14.136], [7.42, 7.857, 11.188], [2.041, 4.934, 6.002], [6.105, 4.55, 7.915], [6.341, 0.931, 7.541], [5.211, 10.383, 9.807], [0.314, 2.493, 8.275], [7.405, 8.448, 8.12], [0.063, 0.069, 10.096], [0.814, 1.424, 7.185], [8.409, 8.034, 5.293], [5.873, 8.886, 7.732], [4.778, 5.33, 10.009], [0.693, 5.272, 6.869], [5.908, 2.577, 11.127], [5.062, 2.752, 9.758], [3.574, 0.929, 6.077], [9.287, 2.164, 8.668], [0.405, 8.301, 16.15], [3.861, 0.274, 7.552], [6.543, 9.406, 11.896], [2.281, 0.068, 5.565], [1.013, 9.479, 9.267], [5.31, 5.509, 11.524], [0.811, 4.574, 14.168], [7.827, 3.084, 14.206], [1.08, 6.446, 9.706], [8.674, 2.582, 10.095], [2.531, 6.061, 12.338], [5.25, 10.293, 11.421], [7.872, 6.982, 7.616], [10.147, 10.115, 5.514], [5.003, 0.852, 5.279], [2.347, 10.297, 9.775], [0.649, 8.023, 9.856], [0.218, 3.897, 7.534], [9.06, 5.249, 10.837], [1.914, 1.474, 11.874], [9.927, 5.966, 6.098], [1.153, 6.205, 8.097], [8.465, 6.681, 10.629], [7.592, 0.254, 5.288], [5.27, 1.368, 12.004], [3.555, 4.084, 8.042], [8.323, 4.15, 9.908], [6.159, 6.861, 11.543], [8.072, 8.385, 15.614], [1.432, 1.04, 10.423], [6.264, 4.364, 6.284], [4.929, 9.697, 15.608], [7.328, 1.916, 10.693], [4.079, 5.685, 12.55], [4.898, 4.13, 8.956], [8.945, 4.621, 12.332], [6.743, 2.852, 5.834], [3.355, 4.049, 6.417], [1.629, 4.797, 12.801], [0.94, 9.397, 7.667], [4.732, 4.597, 5.728], [8.635, 9.6, 5.816], [7.47, 8.631, 9.725], [4.075, 10.162, 21.723], [5.256, 8.232, 16.102], [6.655, 6.178, 14.242], [7.817, 2.993, 17.833], [8.9, 4.982, 17.973], [6.844, 1.416, 23.483], [1.546, 10.16, 21.517], [0.304, 3.162, 23.105], [6.844, 8.418, 23.494], [7.86, 7.005, 17.864], [6.844, 4.911, 23.489], [4.401, 4.916, 23.531], [4.037, 1.394, 18.076], [4.4, 8.41, 23.534], [4.08, 3.164, 21.718], [5.589, 8.556, 19.158], [-0.146, 1.57, 16.57], [7.856, 4.932, 19.721], [2.435, 4.863, 19.787], [9.762, 2.266, 11.274], [5.549, 3.163, 23.112], [9.322, 10.162, 21.726], [6.68, 6.88, 16.092], [8.866, 0.342, 13.628], [6.494, 3.122, 19.399], [4.402, 1.415, 23.534], [6.795, 6.671, 21.534], [5.548, 10.162, 23.115], [0.314, 1.228, 19.417], [2.676, 8.436, 19.908], [9.423, 8.322, 17.453], [0.299, 6.663, 23.108], [1.428, 3.01, 19.446], [1.651, 10.13, 19.351], [0.33, 8.748, 18.86], [2.961, 8.413, 22.003], [5.544, 6.664, 23.115], [2.853, 1.474, 19.882], [2.52, 10.634, 17.667], [8.208, 8.414, 22.016], [2.534, 2.968, 17.695], [6.794, 10.164, 21.53], [6.466, 6.803, 19.418], [4.078, 6.665, 21.715], [9.656, 4.916, 23.536], [5.946, 10.225, 14.45], [1.597, 8.416, 23.481], [8.414, 10.162, 17.949], [9.324, 6.666, 21.722], [1.534, 6.878, 19.226], [6.889, 10.009, 19.432], [5.564, 1.19, 19.387], [2.964, 4.914, 22.0], [5.115, 0.373, 16.724], [-0.194, 6.4, 18.215], [1.551, 3.165, 21.517], [2.882, 1.712, 14.762], [1.597, 4.91, 23.474], [3.997, 4.942, 18.237], [2.966, 1.413, 22.0], [8.212, 4.915, 22.015], [9.657, 1.414, 23.534], [9.327, 3.166, 21.722], [0.302, 10.16, 23.107], [2.753, 6.472, 17.808], [8.214, 1.414, 22.012], [1.597, 1.411, 23.471], [5.241, 4.958, 19.815], [1.495, 2.448, 15.91], [1.548, 6.669, 21.521], [9.655, 8.411, 23.538], [6.799, 3.169, 21.528], [6.001, 4.029, 11.873], [5.561, 6.018, 17.594], [9.241, 1.564, 18.197], [8.1, 5.169, 16.178], [10.368, 9.024, 12.062], [8.388, 8.05, 12.586], [8.014, 1.483, 19.897], [7.611, 9.361, 13.842], [1.723, 8.471, 14.798], [1.151, 9.959, 13.67], [5.059, 3.199, 17.876], [6.631, 1.977, 15.733], [8.253, 5.062, 14.148], [7.994, 8.366, 19.972], [9.205, 2.181, 13.138], [2.842, 0.443, 13.271], [3.916, 9.743, 12.149], [2.11, 7.265, 13.34], [1.718, 4.389, 15.501], [3.415, 9.568, 14.958], [-0.198, 3.626, 18.52]]}, "run_times": ["melt and quench of 2 cells with the learned potential PET-MAD, 64 runs (165 atoms): 2,189 to 5,012 s each on 4 vCPUs (AMD EPYC, Intel Xeon).", "r²SCAN relaxation, 127 runs (165 atoms): 136 to 1,533 s each on 16 vCPUs (AMD EPYC, Intel Xeon).", "HSE06 single point, 4 runs (165 atoms): 758 to 1,166 s each on 16 vCPUs (Intel Xeon)."]}